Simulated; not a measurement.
{"formula": "Sc4Co7Si6", "space_group": "Im-3m", "property": "magnetic moments under pressure", "method": {"name": "r²SCAN, from cells of slightly less and more volume with the shape and atoms relaxed, at 0 K", "program": "dft", "known_error": "In our tests of r²SCAN on three strongly magnetic metals, the net moment's fall with pressure was within 12% of the measured one in two of them, but three times too small in YFe₂, and in 29 crystals whose d ln m/d ln V was 1 or more, another meta-GGA found no magnetic order in half, and typically differed by a factor of two in the rest."}, "notes": ["The remaining notes are on the crystal's structure and ground state.", "r²SCAN puts the magnetic metals Cr, Fe and Co too low in energy beside many of their compounds, so one that has been made can seem unstable, most of all where that element is among its competing phases."], "caution": "The crystal's structure or ground state is in some doubt; see the notes after the results.", "values": {"log_moment_slope_with_log_volume": 5.58, "hydrostatic_bulk_modulus_GPa": 158}, "structure": {"cell": {"a": 7.653}, "sites": [["Sc", "8c", 0.25, 0.25, 0.25], ["Co", "2a", 0, 0, 0], ["Co", "12d", 0.25, 0, 0.5], ["Si", "12e", 0.3232, 0, 0]], "relaxed_in": "r²SCAN", "starting_structure": "a calculated one from the Open Quantum Materials Database"}, "ground_state": {"method": "r²SCAN", "program": "dft", "energy_above_hull_meV_per_atom": 36, "magnetic_order": "antiferromagnetic"}, "notes_on_the_results": {"notes": ["With 2% less and more volume (steps of 0.02 in ln V), and the shape and atoms relaxed, in the same magnetic order, the pressure changes by +3.32 and −3.02 GPa, which is a bulk modulus of 158 GPa.", "The integral of the spin density's size, which is 0.20 μB per atom, changes by −10.84% when squeezed and by +11.49% when stretched, so d ln m/d ln V is 5.58.", "The remaining notes are on the crystal's structure and ground state.", "DFT often gives a metal weak moments that the real one lacks, so this one's may not be real."]}, "run_times": {"this_property": ["r²SCAN relaxation in a fixed cell, 5 runs (34 atoms, 200 k-points, spin-polarised): from 84 s (2 steps) to 2.8 min (3 steps) on 16 vCPUs (Intel Xeon), summing to 10 min."]}}